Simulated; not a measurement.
{"formula": "RbMnW2O8", "space_group": "C2/m", "property": "magnetic ordering temperature, exchange couplings and magnons", "method": {"name": "r²SCAN+U (U = 1.7 eV on Mn and 3 eV on W) fit to collinear orders' energies, with a classical Monte Carlo", "program": "The DFT code and UppASD 6.0.2", "known_error": "On oxides and fluorides with a U it was mostly too low, and came within a quarter of the measured ordering temperature for 7 of 9 in our first test but only 1 of 11 in a second, where it gave 0.1 to 2 times the measured one, and it was far too high for a ferromagnetic iodide."}, "notes": ["These values belong to the calculated collinear order, which may well not be the real one, and another order would have others.", "The couplings are from the energies of collinear orders, with the relaxed crystal held. 10 runs were made, in cells of up to 24 atoms. The k-meshes have 24 points.", "They are fitted to E = −Σ J e·e over pairs of unit vectors, so a positive J favours parallel spins. There are 5 couplings, out to 9.3 Å, which take in those of longer bonds. They have as many terms as there are energies, so nothing tests the fit.", "The model leaves out anisotropy, which can hold a collinear order against a small gain.", "The Curie–Weiss temperature is much rougher than an ordering temperature, and can have the wrong sign where couplings compete.", "A coupling's neighbours are the number of such pairs that an atom of its first site has, on average.", "With the same couplings, quantum spins S would have mean-field and Curie–Weiss temperatures (S + 1)/S times as large as these classical ones.", "With a U the couplings and magnons may still be too strong. Classical spins order too low, which can hide that in the temperature.", "The values leave out spin–orbit coupling.", "The remaining notes are on the crystal's structure and ground state.", "In our tests on oxides, the gap in r²SCAN with a U missed measured ones by 0.5 eV on average, and was about as often too wide as too narrow.", "r²SCAN+U can choose the wrong magnetic order, or give one to a crystal that really has none."], "caution": "Some of these results are doubtful; see the notes after them.", "values": {"neel_temperature_K": null, "mean_field_temperature_K": null, "curie_weiss_temperature_K": -18, "model_keeps_the_order": false, "magnon_bandwidth_meV": null, "mean_spins_with_what_they_induce_μB": {"Mn": 4.0}, "chief_couplings": [{"pair": "Mn–Mn", "distance_Å": 5.65, "neighbours": 2, "spins": "opposed", "J_meV": -1.43}, {"pair": "Mn–Mn", "distance_Å": 5.78, "neighbours": 4, "spins": "half opposed", "J_meV": -0.44}, {"pair": "Mn–Mn", "distance_Å": 7.45, "neighbours": 2, "spins": "opposed", "J_meV": -0.01}, {"pair": "Mn–Mn", "distance_Å": 9.21, "neighbours": 4, "spins": "half opposed", "J_meV": 0.0}, {"pair": "Mn–Mn", "distance_Å": 9.35, "neighbours": 4, "spins": "parallel", "J_meV": 0.0}]}, "structure": {"cell": {"a": 10.09, "b": 5.652, "c": 7.447, "beta": 93.13}, "sites": [["Rb", "2a", 0, 0, 0], ["Mn", "2c", 0, 0, 0.5], ["W", "4i", 0.3395, 0, 0.2675], ["O", "4i", 0.177, 0, 0.3431], ["O", "4i", 0.33, 0, 0.0335], ["O", "8j", 0.072, 0.2369, 0.6598]], "relaxed_in": "r²SCAN+U (U = 1.7 eV on Mn and 3 eV on W)", "starting_structure": "a calculated one from the Open Quantum Materials Database"}, "ground_state": {"method": "r²SCAN+U", "program": "dft", "energy_above_hull_meV_per_atom": 58, "magnetic_order": "antiferromagnetic"}, "notes_on_the_results": {"notes": ["All of one atom's couplings add up to: Mn +2.87 meV. In such a sum each counts as positive where it favours this order. In the model, parallel spins lie 3.8 meV per spin above this order, with the structure held.", "Cooled in UppASD, the model ends in a spiral or canted state, 0.07 meV per spin below this order. That gain is 4.6% of the cooled state's energy. In that state the Mn–Mn pairs at 5.78 Å that are parallel in this order have a mean cosine of −0.14, and the Mn–Mn pairs at 5.78 Å that are opposed in this order have a mean cosine of −0.19.", "In a classical Monte Carlo (UppASD) the cooled state orders at 2.3 K, against 12 K in mean field. Since that state isn't the collinear order that was calculated, neither of its temperatures is given as a value. In one direction its order has next to no stiffness, since its layers or chains are hardly coupled or since couplings cancel, and a lone layer or chain of such spins never quite orders. So the Monte Carlo's figure is only an estimate: the temperature at which the order spreads across the finite sample that was simulated, or across one of its layers. Whether and where the real crystal orders would depend on its anisotropy and on quantum fluctuations, which are left out."]}, "run_times": {"this_property": ["r²SCAN+U single point, 4 runs (24 atoms, 24 k-points, spin-polarised): 13 to 17 s each on 16 vCPUs (Intel Xeon), summing to 59 s.", "r²SCAN+U single point, 6 runs (24 atoms, 24 k-points, spin-polarised): 45 to 59 s each on 4 vCPUs (Intel Xeon), summing to 5.2 min.", "UppASD, classical Heisenberg Monte Carlo temperature scan with the model's ground state (2 spins and 16 couplings per cell, supercells of some thousands of spins): 44 s on 16 vCPUs (AMD EPYC).", "Together these used 48 vCPU-minutes."]}}